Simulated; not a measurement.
{"formula": "PbIn2ThTe4", "space_group": "P2/m", "property": "Bader charges", "method": {"name": "r²SCAN+rVV10, with Bader's analysis of the density", "program": "our DFT code", "known_error": "In our tests on over 100 crystals, our DFT code's and VASP's mean charges of an element differed by 0.01 e in the median, and by about 0.3 e at most, in perchlorates, where our DFT code's match a calculation with all the electrons."}, "notes": ["Sites are numbered by element in the order of the structure's list, and are given only where an element's atoms differ by 0.05 e or more.", "A Bader charge is not an oxidation state: in a salt it's usually smaller, and in an alloy it also counts how the atoms share the space.", "Our own script averages the atoms' charges, and gives any maximum of the density on a bond between two like atoms of a non-metal or metalloid to those atoms.", "The values leave out spin–orbit coupling.", "The remaining notes are on the crystal's structure and ground state.", "The ground state's two gaps alone don't show whether spin–orbit coupling has inverted the bands.", "Without spin–orbit coupling, the gap in r²SCAN+rVV10 of a compound of Pb, Bi or Po can be far wider than the real one, as it is in PbTe and Bi₂Te₃.", "With spin–orbit coupling a gap in r²SCAN+rVV10 is usually too narrow, unless the bands are inverted, so it needn't be nearer the real one than the gap without."], "values": {"mean_charges_e": {"Pb": 0.74, "In": 0.54, "Th": 1.98, "Te": -0.95}, "charges_of_unlike_sites_e": {"Te1": -1.0, "Te2": -0.91}, "mean_basin_volumes_Å3": {"Pb": 27.9, "In": 29.8, "Th": 24.7, "Te": 42.5}}, "structure": {"cell": {"a": 7.878, "b": 4.546, "c": 8.297, "beta": 108.07}, "sites": [["Pb", "1a", 0, 0, 0], ["In", "1f", 0, 0.5, 0.5], ["In", "1g", 0.5, 0, 0.5], ["Th", "1e", 0.5, 0.5, 0], ["Te", "2m", 0.2674, 0, 0.7694], ["Te", "2n", 0.2582, 0.5, 0.234]], "relaxed_in": "r²SCAN+rVV10", "starting_structure": "a calculated one from the Alexandria database"}, "ground_state": {"method": "r²SCAN+rVV10", "program": "our DFT code", "energy_above_hull_meV_per_atom": 50, "magnetic_order": "none"}, "run_times": {"this_property": ["Our DFT code, r²SCAN+rVV10 single point with Bader charges (8 atoms, 140 k-points): 51 s on 4 vCPUs (Intel Xeon)."]}}